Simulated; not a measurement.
{"formula": "Sc3As2P", "space_group": "P-3m1", "property": "relaxed structure and formation energy", "method": {"name": "r²SCAN", "program": "dft", "known_error": "On compounds other than oxides and halides in our tests, it missed measured formation enthalpies by 0.06 eV per atom and volumes by 1.6% on average. Its competing phases and elements may have used any of our builds. Put on one zero, their energies agreed within 0.13 meV per atom in nine of ten, but about one magnetic run in fifty ended in another state."}, "notes": ["A learned potential took the relaxation's first steps, and DFT finished it. No distortion of lower symmetry was looked for, except any that an order of spins or orbitals brings, so the crystal may be unstable against one.", "The hull is built from a list of measured and predicted phases of these elements, in the same method. Most of those were relaxed by a learned potential and then loosely by DFT, which in a few left the potential's cell as it was.", "In our tests the cohesive energies of 22 transition metals missed by 0.4 eV per atom on average, and a compound carries its elements' errors in proportion.", "The states at the Fermi level are averaged over about 0.1 eV.", "A label such as Sc1 counts that element's sites, in the structure's order.", "The formation energy is relative to hcp Sc (ferromagnetic in r²SCAN, unlike the real metal; the moments lower that metal by about 40 meV per Sc atom), black As (not its usual form) and black P (measured enthalpies usually start from red P or else from white P, which lies higher).", "Our list of phases has no other structure of this formula, so none was compared."], "values": {"formation_energy_eV_per_atom": -1.623, "energy_above_hull_meV_per_atom": 3, "cohesive_energy_eV_per_atom": 5.16, "band_gap_eV": 0.0, "states_at_fermi_level_per_eV_per_atom": 0.11, "unenhanced_sommerfeld_coefficient_mJ_per_K2_per_mol_of_atoms": 0.26, "density_g_per_cm3": 4.38, "volume_Å3_per_atom": 19.93, "magnetic_order": "none", "dimensions_of_bonding": 3, "is_polar": false, "nearest_neighbours_Å": {"Sc–P": 2.68, "Sc–As": 2.73}, "neighbours": {"Sc1": "6 As at 2.73 Å [ScAs₆ octahedron]", "Sc2": "3 P at 2.68 Å and 3 As at 2.73 Å [ScP₃As₃ octahedron]", "As": "6 Sc at 2.73 Å", "P": "6 Sc at 2.68 Å"}, "shortest_distances_of_other_pairs_Å": {"Sc–Sc": 3.74}, "lowest_mixture_of_other_formulas": [{"formula": "ScAs", "space_group": "Fm-3m", "share_of_atoms": 0.667, "formation_energy_eV_per_atom": -1.593, "structure_is_from": "the Materials Project"}, {"formula": "ScP", "space_group": "Fm-3m", "share_of_atoms": 0.333, "formation_energy_eV_per_atom": -1.693, "structure_is_from": "the Materials Project"}], "energy_above_that_mixture_meV_per_atom": 3}, "structure": {"cell": {"a": 3.833, "c": 9.395}, "sites": [["Sc", "1a", 0, 0, 0], ["Sc", "2d", "1/3", "2/3", 0.3397], ["As", "2d", "1/3", "2/3", 0.8308], ["P", "1b", 0, 0, 0.5]], "relaxed_in": "r²SCAN", "before_relaxation": {"source": "a calculated one from the Open Quantum Materials Database", "space_group": "P-3m1", "cell": {"a": 3.835, "c": 9.406}, "sites": [["Sc", "1a", 0, 0, 0], ["Sc", "2d", "1/3", "2/3", 0.3409], ["As", "2d", "1/3", "2/3", 0.8303], ["P", "1b", 0, 0, 0.5]]}}, "notes_on_the_results": {"notes": ["Through its 6 As, Sc1 shares edges with 12 Sc, and corners with 6 Sc (Sc–As–Sc 180°). Through its 3 As and 3 P, Sc2 shares edges with 12 Sc, and corners with 6 Sc (Sc–P/As–Sc 180°).", "The relaxed crystal is itself among the listed phases, one from OQMD.", "No lower state came from starting with parallel spins.", "Its electrons could fill whole bands, but these overlap the next by at least 1.19 eV."]}, "run_times": {"relaxation_and_ground_state": ["The learned potential PET-MAD, first guess at the structure, which DFT may not use (6 atoms): 12 s on 4 vCPUs (AMD EPYC).", "r²SCAN single point, 5 runs (6 atoms): from 6 s (243 k-points, light settings) to 10 s (882 k-points) on 4 vCPUs (AMD EPYC), summing to 40 s.", "r²SCAN relaxation (6 atoms, 400 k-points, 4 steps): 11 s on 4 vCPUs (AMD EPYC).", "r²SCAN relaxation (6 atoms, 882 k-points, 4 steps): 7 s on 16 vCPUs (AMD EPYC).", "r²SCAN single point with band energies (6 atoms, 450 k-points, bands at 235 k-points): 20 s on 4 vCPUs (AMD EPYC).", "Together these used 7.4 vCPU-minutes."]}}